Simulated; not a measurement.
{"formula": "Mn3Sb5O9I3", "space_group": "P-1", "property": "orbital make-up of the electronic states", "method": {"name": "r²SCAN+U+rVV10 (U = 1.7 eV on Mn), with Löwdin's projections of the states", "program": "our DFT code", "known_error": "In our tests on eleven compounds of Cr to Ni, VASP's U, which acts on other orbitals than our DFT code's, gave the d states 1 to 9 points more of the valence edge, in one made the lowest empty state another band's, and moved the d states' centre up by up to 0.4 eV and the anion's p down by up to 0.6 in the five where those were compared, while another choice of orbitals often changes a share by 10 to 60% of itself."}, "notes": ["Our DFT code projects the states on free atoms' orbitals, made orthogonal by Löwdin's method, and our own script averages over energy, so counts and shares are approximate.", "A shell's centre is the mean energy of the middle 80% of its filled states, over all its element's atoms, and its marks are the means around their 10% and 90% points. Its count includes its share of the bonds, so a formally empty shell has one too.", "What a shell has below the lowest energy that is counted, as in the 2s bands of N, O and F, is left out, so its count can be short.", "Energies are from the valence-band top, and states are counted down to −12 eV, or −17 for Sb 5s. A shell may have gaps between its marks, so its centre is a mean and needn't be a level. Weight in a distant band can pull a mark far out, and the centre too.", "The U lowers the filled states of the shell that it acts on and raises the empty ones, so these figures depend on its size.", "The shares of the highest filled and the lowest empty state are means over any states that are degenerate with them. Those within 0.3 eV can differ, since a flatter band nearby can outweigh that state.", "The rest of the states lies in shells that aren't named, such as most elements' outer s, or in no orbital, as between the atoms. Most metals' empty p shells aren't projected on, so their neighbours' counts and shares take in part of that weight.", "These states are calculated without spin–orbit coupling, which would split I 5p and Sb 5p.", "The remaining notes are on the crystal's structure and ground state.", "In our tests on oxides, the gap in r²SCAN with a U missed measured ones by 0.5 eV on average, and was about as often too wide as too narrow.", "r²SCAN+U+rVV10 can choose the wrong magnetic order, or give one to a crystal that really has none."], "structure": {"cell": {"a": 8.167, "b": 8.793, "c": 12.284, "alpha": 77.63, "beta": 84.8, "gamma": 69.67}, "sites": [["Mn", "2i", 0.0212, 0.4716, 0.1297], ["Mn", "2i", 0.2931, 0.5105, 0.6451], ["Mn", "2i", 0.3914, 0.4058, 0.9347], ["Sb", "2i", 0.1214, 0.3127, 0.4985], ["Sb", "2i", 0.1833, 0.7765, 0.98], ["Sb", "2i", 0.215, 0.1686, 0.7991], ["Sb", "2i", 0.2409, 0.6644, 0.2584], ["Sb", "2i", 0.4709, 0.2818, 0.2476], ["O", "2i", 0.0257, 0.7601, 0.135], ["O", "2i", 0.0808, 0.2668, 0.6593], ["O", "2i", 0.1387, 0.5328, 0.5132], ["O", "2i", 0.1465, 0.565, 0.9804], ["O", "2i", 0.2188, 0.4469, 0.2357], ["O", "2i", 0.2308, 0.3869, 0.8043], ["O", "2i", 0.351, 0.7021, 0.1056], ["O", "2i", 0.4371, 0.6476, 0.9045], ["O", "2i", 0.4926, 0.4758, 0.2954], ["I", "2i", 0.0932, 0.8378, 0.6813], ["I", "2i", 0.2846, 0.1302, 0.0807], ["I", "2i", 0.4821, 0.8055, 0.4251]], "relaxed_in": "r²SCAN+U+rVV10 (U = 1.7 eV on Mn)", "starting_structure": "a calculated one from the Materials Project"}, "values": {"filled_shells": {"Mn 3d": {"electrons_per_atom": 5.2, "centre_eV": -2.8, "lower_mark_eV": -4.9, "upper_mark_eV": -0.8}, "Sb 5s": {"electrons_per_atom": 1.6, "centre_eV": -6.82, "lower_mark_eV": -10.0, "upper_mark_eV": -1.1}, "Sb 5p": {"electrons_per_atom": 1.6, "centre_eV": -4.09, "lower_mark_eV": -6.3, "upper_mark_eV": -1.2}, "O 2p": {"electrons_per_atom": 5.1, "centre_eV": -3.94, "lower_mark_eV": -7.2, "upper_mark_eV": -1.5}, "I 5p": {"electrons_per_atom": 5.5, "centre_eV": -1.62, "lower_mark_eV": -3.5, "upper_mark_eV": -0.5}}, "shares_within_0.3_eV_of_the_valence_band_top_percent": {"Mn 3d": 34, "I 5p": 30, "O 2p": 27, "Sb 5p": 4, "Sb 5s": 3, "the rest": 3}, "shares_within_0.3_eV_of_the_conduction_band_bottom_percent": {"Sb 5p": 68, "O 2p": 8, "I 5p": 7, "Mn 3d": 2, "Sb 5s": 1, "the rest": 14}, "shares_of_the_highest_filled_state_percent": {"I 5p": 37, "Mn 3d": 31, "O 2p": 23, "Sb 5p": 4, "Sb 5s": 2, "the rest": 3}, "shares_of_the_lowest_empty_state_percent": {"Sb 5p": 70, "O 2p": 7, "I 5p": 6, "Sb 5s": 2, "Mn 3d": 1, "the rest": 14}}, "ground_state": {"method": "r²SCAN+U+rVV10", "program": "our DFT code", "energy_above_hull_meV_per_atom": 0, "magnetic_order": "antiferromagnetic"}, "run_times": {"this_property": ["Our DFT code, r²SCAN+U+rVV10 single point with density of states (40 atoms, 36 k-points, 280-point k-mesh for the density of states, spin-polarised): 24 min on 16 vCPUs (AMD EPYC)."]}}